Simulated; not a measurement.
{"formula": "Fe6ZnGe6", "space_group": "P6/mmm", "property": "relaxed structure and formation energy", "method": {"name": "r²SCAN", "program": "dft", "known_error": "On magnetic metals in our tests, it missed measured formation enthalpies by 0.08 eV per atom and volumes by 2% on average. Its competing phases and elements may have used any of our builds. Put on one zero, their energies agreed within 0.13 meV per atom in nine of ten, but about one magnetic run in fifty ended in another state."}, "notes": ["A learned potential took the relaxation's first steps, and DFT finished it. No distortion of lower symmetry was looked for, except any that an order of spins or orbitals brings, so the crystal may be unstable against one.", "The hull is built from a list of measured and predicted phases of these elements, in the same method. Most of those were relaxed by a learned potential and then loosely by DFT, which in a few left the potential's cell as it was.", "In our tests the cohesive energies of 22 transition metals missed by 0.4 eV per atom on average, and a compound carries its elements' errors in proportion.", "The states at the Fermi level are averaged over about 0.1 eV.", "A label such as Ge1 counts that element's sites, in the structure's order.", "The formation energy is relative to ferromagnetic bcc Fe, hcp Zn and diamond Ge.", "Our list of phases has no other structure of this formula, so none was compared.", "r²SCAN puts the magnetic metals Cr, Fe and Co too low in energy beside many of their compounds, so one that has been made can seem unstable, most of all where that element is among its competing phases. In our tests, the formation energies of CoSb, Co₂P, Zr₂Co, HfCo₂, FeGe, FeSi and Cr₃Si lay about 0.1 to 0.2 eV per atom above measured ones, but those of Pt's alloys with Cr or Fe (CrPt₃, FePt, FePt₃ and Fe₃Pt) lay about as far below.", "r²SCAN can give a metal moments that are too large, or that the real one lacks, and can choose the wrong order."], "structure": {"cell": {"a": 5.078, "c": 8.081}, "sites": [["Fe", "6i", 0.5, 0, 0.2497], ["Zn", "1a", 0, 0, 0], ["Ge", "2c", "1/3", "2/3", 0], ["Ge", "2d", "1/3", "2/3", 0.5], ["Ge", "2e", 0, 0, 0.3266]], "relaxed_in": "r²SCAN", "before_relaxation": {"source": "a guess, made by putting other elements into another crystal's structure, and relaxing or resizing it with learned potentials", "space_group": "P6/mmm", "cell": {"a": 5.064, "c": 8.153}, "sites": [["Fe", "6i", 0.5, 0, 0.25], ["Zn", "1a", 0, 0, 0], ["Ge", "2c", "1/3", "2/3", 0], ["Ge", "2d", "1/3", "2/3", 0.5], ["Ge", "2e", 0, 0, 0.3348]]}}, "values": {"formation_energy_eV_per_atom": 0.049, "energy_above_hull_meV_per_atom": 96, "cohesive_energy_eV_per_atom": 4.01, "band_gap_eV": 0.0, "states_at_fermi_level_per_eV_per_atom": 0.35, "unenhanced_sommerfeld_coefficient_mJ_per_K2_per_mol_of_atoms": 0.82, "density_g_per_cm3": 7.69, "volume_Å3_per_atom": 13.88, "magnetic_order": "antiferromagnetic", "kind_of_order_is_decided_in_this_method": true, "net_moment_μB_per_formula_unit": 0.0, "dimensions_of_bonding": 3, "is_polar": false, "nearest_neighbours_Å": {"Fe–Ge": 2.49, "Zn–Ge": 2.64}, "neighbours": {"Fe": "6 Ge (2 at 2.49, 2 at 2.50 and 2 at 2.61 Å) and 4 Fe at 2.54 Å", "Zn": "8 Ge (2 at 2.64 and 6 at 2.93 Å)", "Ge1": "6 Fe at 2.49 Å, 3 Ge at 2.93 Å and 3 Zn at 2.93 Å", "Ge2": "6 Fe at 2.50 Å and 3 Ge at 2.93 Å", "Ge3": "6 Fe at 2.61 Å, 1 Zn at 2.64 Å and 1 Ge at 2.80 Å"}, "shortest_distances_of_other_pairs_Å": {"Fe–Zn": 3.24}, "lowest_mixture_of_other_formulas": [{"formula": "Fe3Ge", "space_group": "Pm-3m", "share_of_atoms": 0.608, "formation_energy_eV_per_atom": -0.075, "structure_is_from": "the Materials Project"}, {"formula": "Ge", "share_of_atoms": 0.31}, {"formula": "FeZn13", "space_group": "C2/m", "share_of_atoms": 0.083, "formation_energy_eV_per_atom": -0.009, "structure_is_from": "the Materials Project"}], "energy_above_that_mixture_meV_per_atom": 96}, "notes_on_the_results": {"notes": ["The relaxed crystal is itself among the listed phases, one built by analogy with a form of MgFe₆Ge₆."]}, "run_times": {"relaxation_and_ground_state": ["The learned potential PET-OMat, first guess at the structure, which DFT may not use (13 atoms): 6 s on 4 vCPUs (AMD EPYC).", "r²SCAN single point, 5 runs (13 atoms): from 12 s (320 k-points, light settings) to 31 s (320 k-points, spin-polarised, light settings) on 4 vCPUs (Intel Xeon), summing to 1.8 min.", "r²SCAN single point, 14 runs (spin-polarised): from 7 s (13 atoms, 8×8×8 k-mesh, light settings) to 58 s (26 atoms, 256 k-points, light settings) on 16 vCPUs, summing to 4.8 min.", "r²SCAN relaxation, 3 runs (13 atoms, 320 k-points, spin-polarised): from 10 s to 33 s (both of those: 6 steps) on 16 vCPUs, summing to 56 s.", "r²SCAN single point with band energies (13 atoms, 600 k-points, bands at 125 k-points, spin-polarised): 39 s on 16 vCPUs (Intel Xeon).", "Together these used 1.8 vCPU-hours."]}}